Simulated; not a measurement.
{"formula": "Mn5Fe", "space_group": "Cmmm", "property": "magnetic ground state among collinear orders", "method": {"name": "r²SCAN", "program": "dft", "known_error": "On metals of V to Ni other than oxides and halides in our tests, it told rightly whether a magnet has a net moment or is an antiferromagnet in 82 of 96, made strong magnets' net moments 14% too large on average, and gave moments to 13 of 22 that have no magnetic order. Its competing phases and elements may have used any of our builds. Put on one zero, their energies agreed within 0.13 meV per atom in nine of ten, but about one magnetic run in fifty ended in another state."}, "notes": ["The moments are spins alone, and a site's is that within a sphere whose radius is about 0.4 of its atom's shortest bond.", "A label such as Mn2 counts that element's sites, in the structure's order.", "r²SCAN puts the magnetic metals Cr, Fe and Co too low in energy beside many of their compounds, so one that has been made can seem unstable, most of all where that element is among its competing phases.", "Plain r²SCAN's moments in the antiferromagnetic metals that we tested were about right where the measured ones are large, but 1 to 2 μB too high where those are about 2 μB or less. Plain r²SCAN also gives moments, small or large, to many metals that have no magnetic order.", "r²SCAN's large moments on Mn made several metals' volumes over 5% too large in our tests."], "caution": "Some of these results are doubtful; see the notes after them.", "structure": {"cell": {"a": 3.213, "b": 12.061, "c": 4.183}, "sites": [["Mn", "2a", 0, 0, 0], ["Mn", "4i", 0, 0.3357, 0], ["Mn", "4j", 0, 0.1633, 0.5], ["Fe", "2c", 0.5, 0, 0.5]], "relaxed_in": "r²SCAN", "starting_structure": "a calculated one from the Alexandria database"}, "values": {"magnetic_order": "antiferromagnetic", "kind_of_order_is_decided_in_this_method": true, "net_moment_μB_per_formula_unit": 0.0, "site_moments_μB": {"Mn2": [3.53, -3.53], "Mn1": [3.42, -3.42], "Mn3": [3.42, -3.42], "Fe": [2.69, -2.69]}, "list_of_orders_from_another_structure_or_filling": [{"order": "an order that has the ground state's share of opposed spins among its nearest pairs (spins opposed in none of the Fe–Mn3 pairs at 2.54 Å, all of the Mn1–Mn2 pairs at 2.55 Å, all of the Mn2–Mn2 pairs at 2.62 Å and half of the Mn2–Mn3 pairs at 2.64 Å)", "energy_meV_per_magnetic_atom": -264}, {"order": "spins opposed in none of the Fe–Mn3 pairs at 2.54 Å, all of the Mn1–Mn2 pairs at 2.55 Å, all of the Mn2–Mn2 pairs at 2.62 Å and all of the Mn2–Mn3 pairs at 2.64 Å (2.0 μB on Fe)", "energy_meV_per_magnetic_atom": -247}, {"order": "spins opposed in none of the Fe–Mn3 pairs at 2.54 Å, all of the Mn1–Mn2 pairs at 2.55 Å, none of the Mn2–Mn2 pairs at 2.62 Å and all of the Mn2–Mn3 pairs at 2.64 Å", "energy_meV_per_magnetic_atom": -220}, {"order": "spins opposed in all of the Fe–Mn3 pairs at 2.54 Å, all of the Mn1–Mn2 pairs at 2.55 Å, all of the Mn2–Mn2 pairs at 2.62 Å and half of the Mn2–Mn3 pairs at 2.64 Å", "energy_meV_per_magnetic_atom": -134}, {"order": "parallel spins", "energy_meV_per_magnetic_atom": 0}, {"order": "Fe opposed to Mn (spins opposed in all of the Fe–Mn3 pairs at 2.54 Å, none of the Mn1–Mn2 pairs at 2.55 Å, none of the Mn2–Mn2 pairs at 2.62 Å and none of the Mn2–Mn3 pairs at 2.64 Å)", "energy_meV_per_magnetic_atom": 38}]}, "ground_state": {"method": "r²SCAN", "program": "dft", "energy_above_hull_meV_per_atom": 35}, "notes_on_the_results": {"notes": ["By their coarse meshes of k-points, the list's energies can be several meV off.", "The runs in the list of orders may have had another structure, spin state or filling of the orbitals than the ground state, so their energies needn't measure the coupling of its spins.", "The relaxed crystal is far from the starting structure.", "The starting structure has space group Amm2 with 6 atoms in the primitive cell.", "Spins are opposed in all of the Mn1–Mn2 pairs at 2.55 Å and in all of the Mn2–Mn2 pairs at 2.62 Å.", "This is the lowest state found from 77 collinear starts and from another calculation's result. The list's distances and energies, per Mn or Fe atom, are from rougher runs with fewer k-points, on one structure close to the final one. With the two compared states relaxed and with the full k-points, this state lies 182 meV per Mn or Fe atom below parallel spins. The two may differ in their structure, moments or orbitals as well as their order, so that needn't be a coupling of the spins, and the lead may be smaller. The list leaves out further states.", "In its magnetic order, a distortion shifts atoms by up to 0.04 Å, which is averaged out in the structure that is given.", "The search for the ground state also went on from the structure and moments of another calculation of this crystal, which had ended lower than its usual starts, and whose times aren't counted here. That calculation began from its own structure, in space group Cmmm, which may have been a measured one."]}}